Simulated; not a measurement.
{"formula": "BaSn2O3", "space_group": "Cmcm", "property": "elastic stiffness", "method": {"name": "r²SCAN, from the stresses under strains of about 1% with the atoms relaxed, at 0 K", "program": "dft", "known_error": "In our tests of r²SCAN on semiconductors and insulators without moments, the bulk modulus was typically 6% from the measured one (167 crystals), and the shear modulus 4%, mostly too high (57)."}, "notes": ["The constants are the independent ones, in Voigt's notation, with x along a and y in the plane of a and b.", "The first three moduli are a polycrystal's, as Hill's means of Reuss's and Voigt's bounds, and they give the sound speeds and the Debye temperature. The hydrostatic bulk modulus is a single crystal's, in the limit of zero pressure. The minimum conductivity is Cahill's estimate of what vibrations alone would carry in the same solid fully disordered, at high temperature, and isn't the crystal's.", "An elastically stable crystal can still have unstable vibrations.", "The values leave out spin–orbit coupling."], "caution": "Some of these results are doubtful; see the notes after them.", "structure": {"cell": {"a": 6.272, "b": 9.735, "c": 8.184}, "sites": [["Ba", "4c", 0, -0.0011, 0.25], ["Sn", "8f", 0, 0.3369, 0.5047], ["O", "4c", 0, 0.7068, 0.25], ["O", "8e", 0.2829, 0, 0]], "relaxed_in": "r²SCAN", "starting_structure": "a calculated one from the Open Quantum Materials Database"}, "values": {"bulk_modulus_GPa": 45.2, "shear_modulus_GPa": 19.9, "young_modulus_GPa": 52.1, "poisson_ratio": 0.31, "elastically_stable": true, "elastic_constants_GPa": {"C11": 82.4, "C12": 19.3, "C13": 44.3, "C22": 80.7, "C23": 16.9, "C33": 87.0, "C44": 18.5, "C55": 34.1, "C66": 7.1}, "density_g_per_cm3": 5.62, "hydrostatic_bulk_modulus_GPa": 44.8, "bulk_modulus_bounds_GPa": [44.8, 45.7], "shear_modulus_bounds_GPa": [16.6, 23.2], "universal_anisotropy_index": 2.0, "bulk_over_shear_modulus": 2.27, "young_moduli_along_x_y_z_GPa": [58.4, 75.5, 62.6], "linear_compressibilities_along_x_y_z_per_TPa": [6.5, 9.51, 6.34], "longitudinal_sound_speed_km_per_s": 3.57, "transverse_sound_speed_km_per_s": 1.88, "mean_sound_speed_km_per_s": 2.1, "debye_temperature_K": 228, "minimum_lattice_thermal_conductivity_W_per_m_K": 0.54}, "ground_state": {"method": "r²SCAN", "program": "dft", "energy_above_hull_meV_per_atom": 88, "magnetic_order": "none"}, "notes_on_the_results": {"notes": ["The crystal is so anisotropic that its polycrystal's shear modulus, and what follows from that, is only a rough guide.", "The remaining notes are on the crystal's structure and ground state.", "Another structure of this formula, one from OQMD in space group C2/c, lies 5 meV per atom below the crystal.", "At its size, the gap in r²SCAN is typically 20 to 40% too narrow, by our tests, and can be under half the real one."]}, "run_times": {"this_property": ["r²SCAN relaxation in a fixed cell for the elastic constants, 7 runs (12 atoms, 96 k-points): from 6 s (1 step) to 18 s (6 steps) on 16 vCPUs (AMD EPYC), summing to 87 s."]}}